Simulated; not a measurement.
{"formula": "GaTiTaO6", "space_group": "P4_2nm", "property": "phonon spectrum", "method": {"name": "harmonic phonons by finite displacements in r²SCAN", "program": "Our DFT code for the forces and phonopy 4.13 for the interpolation, with our own scripts for the force constants and sums", "known_error": "In our tests of r²SCAN, 11 of 136 crystals with a measured structure had an imaginary mode, and in 7 crystals whose lowest mode was at 20i to 73i cm⁻¹, VASP's lay within 9 cm⁻¹ of it."}, "notes": ["The force constants are from frozen waves at 6 distinct wavevectors, on a superlattice that is at least 9 Å across.", "The LO–TO splitting is from Born charges and ε∞ found by perturbation theory in our DFT code with r²SCAN.", "The zone's boundary is listed only where a wave doubles the cell.", "The dispersion's lines are in the reciprocal axes of the conventional cell, and run from Γ up to the wave that doubles the primitive cell. A point with * is interpolated, which is least sure for the lowest branches, and can make a real mode imaginary. At ζ = 0 the longitudinal modes have their shift for that direction. On a superlattice under 10 Å across, a low mode with * can be off by half or more, as one was in our test of HfVGe.", "A negative frequency is an imaginary one.", "The values leave out spin–orbit coupling.", "The remaining notes are on the crystal's structure and ground state.", "The gap in r²SCAN is typically 20 to 30% too narrow, by our tests."], "caution": "Some of these results are doubtful; see the notes after them.", "values": {"has_imaginary_modes": true, "most_imaginary_frequency_cm-1": -32, "most_imaginary_at": "M", "highest_frequency_cm-1": 848, "optical_frequencies_at_gamma_cm-1": [-24, -24, 126, 126, 128, 147, 187, 187, 214, 214, 227, 234, 241, 252, 254, 254, 281, 281, 282, 308, 308, 322, 322, 342, 358, 377, 386, 398, 398, 404, 404, 439, 448, 465, 465, 494, 494, 496, 518, 518, 538, 550, 587, 587, 629, 640, 690, 694, 717, 813, 848], "frequencies_at_zone_boundary_cm-1": {"M": [-32, -32, 69, 69, 101, 101, 124, 124, 166, 166, 218, 218, 249, 249, 272, 272, 285, 285, 285, 285, 304, 304, 321, 321, 326, 326, 339, 339, 358, 358, 367, 367, 379, 379, 447, 447, 452, 452, 472, 472, 491, 491, 496, 496, 555, 555, 596, 596, 703, 703, 772, 772, 818, 818], "A": [5, 5, 69, 69, 120, 120, 154, 157, 198, 198, 206, 206, 225, 226, 228, 228, 259, 259, 284, 285, 303, 306, 313, 313, 326, 327, 366, 374, 376, 376, 390, 396, 396, 410, 433, 440, 440, 444, 464, 464, 478, 491, 494, 494, 552, 552, 598, 598, 700, 703, 769, 780, 809, 823], "Z": [11, 11, 59, 59, 105, 105, 140, 140, 170, 170, 189, 189, 217, 217, 217, 217, 234, 234, 288, 288, 310, 310, 313, 313, 326, 326, 364, 364, 397, 397, 424, 424, 425, 425, 448, 448, 472, 472, 491, 491, 521, 521, 544, 544, 588, 588, 634, 634, 679, 679, 732, 732, 837, 837], "X": [58, 58, 117, 117, 124, 124, 157, 157, 167, 167, 183, 183, 232, 232, 254, 254, 262, 262, 279, 279, 299, 299, 317, 317, 319, 319, 360, 360, 382, 382, 398, 398, 410, 410, 422, 422, 458, 458, 487, 487, 525, 525, 570, 570, 583, 583, 642, 642, 683, 683, 753, 753, 823, 823], "R": [73, 73, 98, 98, 127, 127, 160, 160, 167, 167, 210, 210, 226, 226, 242, 242, 255, 255, 266, 266, 296, 296, 316, 316, 328, 328, 359, 359, 377, 377, 403, 403, 406, 406, 427, 427, 467, 467, 492, 492, 523, 523, 566, 566, 583, 583, 640, 640, 680, 680, 761, 761, 816, 816]}, "dispersion_cm-1": {"(ζ, 0, 0)": {"ζ = 0": [-24, -24, 0, 0, 0, 126, 127, 128, 147, 187, 207, 214, 227, 234, 241, 250, 252, 255, 276, 281, 282, 308, 308, 322, 322, 342, 358, 377, 386, 390, 398, 403, 404, 415, 439, 448, 465, 470, 494, 496, 507, 518, 538, 550, 586, 587, 629, 640, 690, 694, 717, 786, 813, 848], "ζ = 1/4*": [37, 50, 71, 93, 108, 109, 133, 142, 171, 182, 188, 204, 217, 233, 238, 241, 264, 278, 283, 285, 292, 304, 306, 317, 317, 350, 353, 356, 371, 400, 402, 406, 410, 416, 420, 434, 460, 462, 480, 497, 515, 524, 536, 555, 595, 607, 630, 633, 687, 700, 714, 781, 816, 838], "ζ = 1/2": [58, 58, 117, 117, 124, 124, 157, 157, 167, 167, 183, 183, 232, 232, 254, 254, 262, 262, 279, 279, 299, 299, 317, 317, 319, 319, 360, 360, 382, 382, 398, 398, 410, 410, 422, 422, 458, 458, 487, 487, 525, 525, 570, 570, 583, 583, 642, 642, 683, 683, 753, 753, 823, 823]}, "(ζ, ζ, 0)": {"ζ = 0": [-24, -24, 0, 0, 0, 126, 127, 128, 147, 187, 207, 214, 227, 234, 241, 250, 252, 255, 276, 281, 282, 308, 308, 322, 322, 342, 358, 377, 386, 390, 398, 403, 404, 415, 439, 448, 465, 470, 494, 496, 507, 518, 538, 550, 586, 587, 629, 640, 690, 694, 717, 786, 813, 848], "ζ = 1/4*": [28, 54, 72, 87, 115, 121, 124, 156, 168, 188, 194, 208, 222, 233, 242, 253, 260, 276, 280, 296, 296, 301, 305, 320, 323, 343, 347, 349, 370, 379, 395, 395, 401, 409, 423, 436, 456, 463, 477, 500, 503, 519, 540, 541, 582, 590, 592, 629, 679, 711, 735, 787, 821, 834], "ζ = 1/2": [-32, -32, 69, 69, 101, 101, 124, 124, 166, 166, 218, 218, 249, 249, 272, 272, 285, 285, 285, 285, 304, 304, 321, 321, 326, 326, 339, 339, 358, 358, 367, 367, 379, 379, 447, 447, 452, 452, 472, 472, 491, 491, 496, 496, 555, 555, 596, 596, 703, 703, 772, 772, 818, 818]}, "(0, 0, ζ)": {"ζ = 0": [-24, -24, 0, 0, 0, 126, 126, 128, 147, 187, 187, 214, 214, 227, 241, 252, 255, 255, 273, 281, 281, 308, 308, 322, 322, 342, 355, 377, 386, 398, 398, 404, 404, 439, 448, 465, 465, 494, 494, 494, 518, 518, 538, 549, 587, 587, 629, 640, 674, 690, 717, 746, 823, 848], "ζ = 1/4*": [-16, -16, 37, 37, 77, 118, 118, 143, 153, 188, 188, 198, 211, 211, 229, 248, 248, 253, 274, 283, 283, 310, 310, 323, 323, 349, 353, 362, 397, 397, 407, 412, 412, 435, 455, 459, 459, 488, 492, 492, 520, 520, 540, 547, 588, 588, 631, 638, 675, 686, 722, 742, 828, 845], "ζ = 1/2": [11, 11, 59, 59, 105, 105, 140, 140, 170, 170, 189, 189, 217, 217, 217, 217, 234, 234, 288, 288, 310, 310, 313, 313, 326, 326, 364, 364, 397, 397, 424, 424, 425, 425, 448, 448, 472, 472, 491, 491, 521, 521, 544, 544, 588, 588, 634, 634, 679, 679, 732, 732, 837, 837]}}, "density_of_states": {"bin_width_cm-1": 50, "percent_of_modes": [2, 5, 7, 7, 8, 10, 10, 9, 8, 8, 6, 5, 3, 3, 2, 3, 4], "percent_imaginary": 0.2}, "mean_frequency_cm-1": null, "zero_point_energy_meV_per_atom": null, "vibrational_entropy_J_per_K_mol_atoms": null, "isochoric_heat_capacity_J_per_K_mol_atoms": null}, "structure": {"cell": {"a": 4.624, "c": 8.992}, "sites": [["Ga", "2a", 0, 0, 0], ["Ti", "2a", 0, 0, 0.332], ["Ta", "2a", 0, 0, 0.666], ["O", "4c", 0.1953, 0.1953, 0.1673], ["O", "4c", 0.1955, 0.1955, 0.4982], ["O", "4c", 0.199, 0.199, 0.8321]], "relaxed_in": "r²SCAN", "starting_structure": "a calculated one from the Materials Project"}, "ground_state": {"method": "r²SCAN", "program": "our DFT code", "energy_above_hull_meV_per_atom": 24, "magnetic_order": "none"}, "notes_on_the_results": {"notes": ["There are imaginary modes at 2 of the 6 wavevectors that were calculated. The lowest calculated mode is 32i cm⁻¹ at M. It has 73% of its kinetic energy on Ta and 27% on Ti, and moves the atoms mostly perpendicular to c. Ti moves furthest. So the crystal would distort at 0 K, unless zero-point motion prevents it. Heat can make such a structure stable, which harmonic phonons can't show.", "The optical frequencies at Γ are without the shift of the longitudinal modes, which takes none above the highest.", "The sums over the modes don't count as values, since they need every mode to be real. With every imaginary mode, which is 0.2% of all, taken as a real one of the same size, the sums over the zone give a mean frequency of 377 cm⁻¹, a zero-point energy of 70.1 meV per atom, and at 298 K an entropy of 18.3 and a heat capacity of 18.6 J/(K·mol of atoms). The lowest gap in the spectrum runs from 642 to 674 cm⁻¹."]}, "run_times": {"this_property": ["Our DFT code, r²SCAN single point (18 atoms, 128 k-points): 17 s on 4 vCPUs (AMD EPYC).", "Our DFT code, r²SCAN single point, 73 runs: from 9 s (18 atoms, 128 k-points) to 40 s (36 atoms, 64 k-points) on 16 vCPUs (AMD EPYC), summing to 25 min.", "Our DFT code, r²SCAN DFPT permittivity and Born charges with their ground state (18 atoms, 72 k-points, further k-points of its own for the field's response): 22 s on 4 vCPUs (AMD EPYC 9R45).", "phonopy, phonon spectrum and thermal properties from given force constants (18 atoms): 3 s on 4 vCPUs (AMD EPYC).", "phonopy, phonon density of states from given force constants (18 atoms): 2 s on 4 vCPUs (AMD EPYC).", "phonopy, phonon dispersion from given force constants (18 atoms): 1 s on 4 vCPUs (AMD EPYC).", "Together these used 6.8 vCPU-hours."]}}